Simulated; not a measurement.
{"formula": "Sr2MgRhO5", "space_group": "Cmc2_1", "property": "Bader charges", "method": {"name": "r²SCAN, with Bader's analysis of the density", "program": "our DFT code", "known_error": "In our tests on over 100 crystals, our DFT code's and VASP's mean charges of an element differed by 0.01 e in the median, and by about 0.3 e at most, in perchlorates, where our DFT code's match a calculation with all the electrons."}, "notes": ["Sites are numbered by element in the order of the structure's list, and are given only where an element's atoms differ by 0.05 e or more.", "A Bader charge is not an oxidation state: in a salt it's usually smaller, and in an alloy it also counts how the atoms share the space.", "Our own script averages the atoms' charges, and gives any maximum of the density on a bond between two like atoms of a non-metal or metalloid to those atoms.", "The remaining notes are on the crystal's structure and ground state.", "r²SCAN can choose the wrong magnetic order, or give one to a crystal that really has none."], "caution": "The crystal's structure or ground state is in some doubt; see the notes after the results.", "structure": {"cell": {"a": 3.297, "b": 14.074, "c": 9.905}, "sites": [["Sr", "4a", 0, 0.1187, 0], ["Sr", "4a", 0, 0.126, 0.4269], ["Mg", "4a", 0, 0.4834, 0.2345], ["Rh", "4a", 0, 0.221, 0.706], ["O", "4a", 0, 0.0786, 0.6865], ["O", "4a", 0, 0.281, 0.0818], ["O", "4a", 0, 0.2886, 0.3297], ["O", "4a", 0, 0.368, 0.7085], ["O", "4a", 0, 0.4977, 0.4321]], "relaxed_in": "r²SCAN", "starting_structure": "a calculated one from the Alexandria database"}, "values": {"mean_charges_e": {"Sr": 1.57, "Mg": 1.73, "Rh": 1.49, "O": -1.27}, "charges_of_unlike_sites_e": {"O1": -1.38, "O2": -1.06, "O3": -1.06, "O4": -1.33, "O5": -1.53}, "mean_basin_volumes_Å3": {"Sr": 15.2, "Mg": 5.0, "Rh": 11.8, "O": 13.5}}, "ground_state": {"method": "r²SCAN", "program": "our DFT code", "energy_above_hull_meV_per_atom": 105, "magnetic_order": "ferromagnetic", "kind_of_order_is_decided_in_this_method": false}, "notes_on_the_results": {"notes": ["The remaining notes are on the crystal's structure and ground state.", "The magnetic order is undecided, since the lowest states are too close to rank with confidence.", "The gap depends on the order: in r²SCAN and on the same k-points, another state, with opposed spins and no net moment, has a gap that is 0.10 eV wider.", "A distortion to a lower symmetry strains the crystal by up to 0.4% and shifts atoms by up to 0.03 Å, which is averaged out in the structure that is given.", "Without a U, the gap in r²SCAN of a compound with moments on an open d shell can be several times too narrow.", "The ground state leaves out spin–orbit coupling, which is strong on Rh, and can change or remove the moments, and with them the order and any gap."]}, "run_times": {"this_property": ["Our DFT code, r²SCAN single point with Bader charges (72 atoms, 80 k-points, spin-polarised): 22 min on 16 vCPUs (AMD EPYC)."]}}